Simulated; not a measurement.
{"formula": "Sc2Pt3Cu2", "space_group": "C2/m", "property": "plasma frequency and Fermi velocity", "method": {"name": "r²SCAN", "program": "The DFT code and BoltzTraP2 26.3.1", "known_error": "In our tests on 28 metals, its plasma frequencies missed the measured ones by 13% in the median and were mostly too high, most of all in the magnets Fe and FeSn, at 1.7 and 2.6 times the measured."}, "notes": ["BoltzTraP2 interpolated the bands from 3705 irreducible k-points. The sums over the Fermi surface are at 300 K, without spin–orbit coupling. The plasma frequency is Drude's, unscreened. All electrons are taken to have one mean free path λ, which isn't calculated. Correlations that make electrons heavier are left out."], "values": {"plasma_frequency_eV": 4.79, "rms_fermi_velocity_1e5_m_per_s": 5.75, "resistivity_times_mean_free_path_1e-16_ohm_m2": 13.0, "lowest_plasma_frequency_eV": 4.03, "highest_plasma_frequency_eV": 5.59, "resistivity_times_mean_free_path_along_best_axis_1e-16_ohm_m2": 9.76, "resistivity_times_mean_free_path_along_worst_axis_1e-16_ohm_m2": 17.6}, "structure": {"cell": {"a": 7.84, "b": 4.521, "c": 7.281, "beta": 120.29}, "sites": [["Sc", "4i", 0.2539, 0, 0.8271], ["Pt", "2a", 0, 0, 0], ["Pt", "4i", 0.4585, 0, 0.2772], ["Cu", "4i", 0.1893, 0, 0.406]], "relaxed_in": "r²SCAN", "starting_structure": "a calculated one from the Alexandria database"}, "ground_state": {"method": "r²SCAN", "program": "dft", "energy_above_hull_meV_per_atom": 106, "magnetic_order": "none"}, "notes_on_the_results": {"notes": ["The plasma frequency is 5.59 eV at 3° from [101], 4.63 at 2° from [10−1] and 4.03 along b, with a root mean square of 4.79. On their own k-mesh, these sums have 0.42 states per eV and atom at the Fermi level.", "The resistivity times λ is 9.76 × 10⁻¹⁶ Ω m² along [101], 14.0 at 5° from [10−1] and 17.6 along b, with a harmonic mean of 13.0."]}, "run_times": {"this_property": ["r²SCAN single point with band energies, 9 runs (7 atoms, 450 k-points): from 5 s (bands at 172 k-points) to 27 s (bands at 320 k-points) on 16 vCPUs, summing to 2.3 min.", "BoltzTraP2, band interpolation and Boltzmann transport, 3 runs (7 atoms, 4 bands): from 6 s (172 irreducible k-points) to 9 s (1,272 irreducible k-points) on 4 vCPUs (AMD EPYC), summing to 21 s.", "BoltzTraP2, band interpolation and Boltzmann transport (7 atoms, 4 bands, 3,705 irreducible k-points): 36 s on 32 vCPUs (AMD EPYC).", "Together these used 57 vCPU-minutes."]}}